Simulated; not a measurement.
{"formula": "Rb2NaOBr", "space_group": "P4/mmm", "property": "refractive index and optical absorption", "method": {"name": "r²SCAN+rVV10 by independent particles, moved to HSE06's gap, without excitons, local fields, phonons or spin–orbit coupling", "program": "dft", "known_error": "In our tests on 54 crystals with direct gaps over 1.2 eV, it missed the refractive index measured below the gap by 3% on average, while Abbe numbers were about a quarter too high, and absorption near the edge was often only half the measured."}, "notes": ["The onsets share the error of HSE06's gap. In our tests on 150 semiconductors to which it gave 1 to 4 eV, HSE06 missed the measured gap by 0.3 eV on average, and was up to about 1 eV too narrow in ionic ones.", "The remaining notes are on the crystal's structure and ground state.", "The gap in r²SCAN+rVV10 is typically 20 to 30% too narrow, by our tests."], "values": {"refractive_index_at_long_wavelengths": 1.68, "electronic_permittivity": 2.83, "refractive_index_at_589_nm": 1.76, "refractive_index_at_589_nm_by_polarisation": {"across c": 1.78, "along c": 1.73}, "birefringence_at_long_wavelengths": 0.024, "birefringence_at_589_nm": 0.053, "abbe_number": null, "onset_of_direct_absorption_at_1_per_μm_eV": 2.29, "onset_above_band_gap_eV": 0.05, "onset_of_direct_absorption_at_10_per_μm_eV": 4.98, "direct_absorption_at_589_nm_per_μm": 0, "efficiency_of_an_ideal_solar_cell_0.5_μm_thick_by_direct_absorption_percent": 15.2}, "structure": {"cell": {"a": 5.598, "c": 4.406}, "sites": [["Rb", "2e", 0, 0.5, 0.5], ["Na", "1a", 0, 0, 0], ["O", "1b", 0, 0, 0.5], ["Br", "1c", 0.5, 0.5, 0]], "relaxed_in": "r²SCAN+rVV10", "starting_structure": "a calculated one from the Alexandria database"}, "ground_state": {"method": "r²SCAN+rVV10", "program": "dft", "energy_above_hull_meV_per_atom": 61, "magnetic_order": "none"}, "notes_on_the_results": {"notes": ["Every transition is moved up by 0.90 eV, which makes the least direct gap 2.25 eV, as in HSE06. That is also its band gap, to within 0.02 eV.", "The transition across r²SCAN+rVV10's least direct gap, at Γ, is weak: its Kane energy 2|p|²/m is 0.71 eV, as a mean over polarisations (1.1 across c and 0.00 along c). That is summed over the 2 transitions within about 0.03 eV of the lowest. The first transition at that point whose mean Kane energy is 1 eV or more lies 3.02 eV higher.", "Some polarisation reaches 1 per μm at 2.27 eV, and at 2.72 eV all of them do, a spread of 0.44 eV. By axis, it is first reached at 2.27 eV across c and 2.72 eV along c.", "Up to 9 eV, the mean ε₂, smoothed by 0.1 eV, has peaks of 1.9 at 6.2 eV and 3.0 at 8.6 eV.", "The mean index rises by 0.0484 from 656 to 486 nm, for an Abbe number of 15.8, which doesn't count, since the crystal absorbs at or near those wavelengths.", "Sunlight (AM1.5G) offers 9.9 mA/cm² above the band gap of 2.24 eV, of which a film 500 nm thick on a mirror, with no reflection at its front, absorbs 8.5. With only the radiative loss of a perfect absorber with that gap, a film's efficiency would be 15.2%."]}, "run_times": {"this_property": ["HSE06 single point with band energies (5 atoms, 108 k-points, bands at 3 k-points): 8 s on 16 vCPUs (Intel Xeon).", "r²SCAN+rVV10 single point with independent-particle optics (5 atoms, 175 k-points, 46 bands, k·p interpolation between the k-points): 29 s on 4 vCPUs (Intel Xeon).", "r²SCAN+rVV10 single point with independent-particle optics (5 atoms, 175 k-points, 1 k-point for the optics, 9 empty bands): 13 s on 4 vCPUs (Intel Xeon).", "Together these used 4.9 vCPU-minutes."]}}